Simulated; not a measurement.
{"formula": "LaCuGaAl2", "space_group": "Imm2", "property": "Bader charges", "method": {"name": "r²SCAN, with Bader's analysis of the density", "program": "our DFT code", "known_error": "In our tests on over 100 crystals, our DFT code's and VASP's mean charges of an element differed by 0.01 e in the median, and by about 0.3 e at most, in perchlorates, where our DFT code's match a calculation with all the electrons."}, "notes": ["Sites are numbered by element in the order of the structure's list, and are given only where an element's atoms differ by 0.05 e or more.", "A Bader charge is not an oxidation state: in a salt it's usually smaller, and in an alloy it also counts how the atoms share the space.", "Our own script averages the atoms' charges, and gives any maximum of the density on a bond between two like atoms of a non-metal or metalloid to those atoms.", "Electrons between the atoms, as in an electride, count as an atom's unless the density has a maximum there."], "structure": {"cell": {"a": 4.269, "b": 4.299, "c": 10.56}, "sites": [["La", "2a", 0, 0, 0], ["Cu", "2a", 0, 0, 0.3679], ["Ga", "2b", 0, 0.5, 0.2504], ["Al", "2a", 0, 0, 0.5978], ["Al", "2b", 0, 0.5, 0.752]], "relaxed_in": "r²SCAN", "starting_structure": "a calculated one from the Alexandria database"}, "values": {"mean_charges_e": {"La": 1.39, "Cu": -1.51, "Ga": -0.69, "Al": 0.41}, "charges_of_unlike_sites_e": {"Al1": 0.22, "Al2": 0.59}, "mean_basin_volumes_Å3": {"La": 22.6, "Cu": 21.7, "Ga": 21.1, "Al": 15.7}}, "ground_state": {"method": "r²SCAN", "program": "our DFT code", "energy_above_hull_meV_per_atom": 33, "magnetic_order": "none"}, "run_times": {"this_property": ["Our DFT code, r²SCAN single point with Bader charges (5 atoms, 864 k-points): 27 s on 4 vCPUs (AMD EPYC)."]}}